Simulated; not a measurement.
{"formula": "Tl2NbCl6", "space_group": "I4/mmm", "property": "altermagnetism and spin splitting", "method": {"name": "r²SCAN+rVV10", "program": "dft", "known_error": "Its classing of a given order agreed with a second analysis for all 137 antiferromagnets in our tests, so it is as sure as the calculated order and structure."}, "notes": ["These values belong to the calculated collinear order, which may well not be the real one, and another order would have others.", "In the calculated order, spins are opposed in all of the Nb–Nb pairs at 6.86 Å and in none at 7.17 Å. The real crystal's pattern can be another.", "The values leave out spin–orbit coupling.", "The remaining notes are on the crystal's structure and ground state.", "Without a U, the gap in r²SCAN+rVV10 of a compound with moments on an open d shell can be several times too narrow.", "r²SCAN+rVV10 can choose the wrong magnetic order, or give one to a crystal that really has none."], "values": {"is_altermagnet": false, "largest_spin_moment_within_a_sphere_μB": 0.61}, "structure": {"cell": {"a": 7.169, "c": 9.247}, "sites": [["Tl", "4d", 0, 0.5, 0.25], ["Nb", "2a", 0, 0, 0], ["Cl", "4e", 0, 0, 0.256], ["Cl", "8h", 0.2407, 0.2407, 0]], "relaxed_in": "r²SCAN+rVV10", "starting_structure": "a calculated one, made by putting other elements into a structure from the Materials Project or the Crystallography Open Database and relaxing it with the learned potential PET-OMat"}, "ground_state": {"method": "r²SCAN+rVV10", "program": "dft", "energy_above_hull_meV_per_atom": 0, "magnetic_order": "antiferromagnetic"}, "notes_on_the_results": {"notes": ["It isn't an altermagnet, since a translation takes one spin's atoms to the other's, which makes the two spins' bands the same at every k-point. None of the orders that were searched is one.", "The remaining notes are on the crystal's structure and ground state.", "The crystal's relaxation began in space group Fm-3m with 9 atoms in the primitive cell, and didn't keep that symmetry."]}}